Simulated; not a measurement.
{"formula": "BaPr2Sc2O7", "space_group": "P4_2/mnm", "property": "phonon spectrum", "method": {"name": "harmonic phonons by finite displacements in r²SCAN", "program": "Our DFT code for the forces and phonopy 4.13 for the interpolation, with our own scripts for the force constants and sums", "known_error": "In our tests of r²SCAN on insulators without moments, the highest optical frequency at Γ, without any longitudinal shift, was typically 1.3% from the measured one (91 crystals) and the entropy at 298 K 1.2% (62), with nine in ten within about 6 and 4%, but one soft polar mode was 30% too low."}, "notes": ["The force constants are from frozen waves at 6 distinct wavevectors, on a superlattice that is at least 11 Å across.", "The LO–TO splitting is from Born charges and ε∞ found by perturbation theory in our DFT code with r²SCAN.", "The sums over the modes are given whether or not the crystal survives to each temperature, and leave out anharmonicity and thermal expansion.", "The sums also lack the part of the 4f electrons that are held in the core.", "An instability between the calculated wavevectors could be missed, as could a weak one to a uniform strain.", "The Debye temperature is that of a Debye spectrum with the same mean frequency, and can lie far from the usual one, which rests on the sound waves.", "The dispersion's lines are in the reciprocal axes of the conventional cell, and run from Γ up to the wave that doubles the primitive cell. A point with * is interpolated, which is least sure for the lowest branches, and can make a real mode imaginary. At ζ = 0 the longitudinal modes have their shift for that direction. Only the lowest and the highest modes are listed, and … stands for the rest.", "Our tests of these vibrations against measurement had no crystal with a partly filled 4f shell in the core.", "The remaining notes are on the crystal's structure and ground state.", "Pr is calculated as trivalent, with its 4f electrons held in the core, so their moment and levels are left out. Its PAW file is pslibrary's, regenerated with an added f projector that was set by agreement with VASP.", "Pr's filled 4f level can really lie above the anions' bands, and narrow the gap greatly.", "The gap in r²SCAN is usually too narrow, unless a real 4f level lies inside it."], "structure": {"cell": {"a": 5.812, "c": 20.51}, "sites": [["Ba", "4f", 0.2408, 0.2408, 0], ["Pr", "8j", 0.2278, 0.2278, 0.1836], ["Sc", "8j", 0.2436, 0.2436, 0.3996], ["O", "4e", 0, 0, 0.0939], ["O", "4e", 0, 0, 0.3736], ["O", "4g", 0.283, 0.717, 0], ["O", "8h", 0, 0.5, 0.1116], ["O", "8j", 0.3087, 0.3087, 0.2918]], "relaxed_in": "r²SCAN", "starting_structure": "a calculated one from the Materials Project"}, "values": {"has_imaginary_modes": false, "highest_frequency_cm-1": 710, "optical_frequencies_at_gamma_cm-1": [54, 54, 56, 56, 84, 84, 86, 86, 88, 90, 90, 98, 98, 100, 100, 100, 101, 105, 122, 126, 126, 126, 127, 129, 133, 142, 142, 144, 146, 146, 148, 149, 165, 174, 174, 175, 175, 177, 177, 181, 185, 185, 189, 189, 191, 194, 194, 195, 201, 201, 209, 209, 226, 226, 231, 245, 247, 247, 248, 253, 254, 254, 254, 257, 257, 263, 263, 263, 263, 272, 280, 280, 281, 298, 298, 298, 299, 302, 302, 306, 306, 308, 309, 309, 321, 321, 324, 324, 327, 327, 328, 348, 352, 353, 357, 366, 371, 380, 385, 399, 400, 400, 405, 406, 408, 409, 409, 411, 416, 419, 462, 473, 473, 474, 476, 482, 482, 483, 483, 497, 503, 504, 504, 505, 505, 514, 514, 515, 515, 515, 538, 538, 539, 539, 620, 633, 654, 702, 702, 710, 710], "frequencies_at_zone_boundary_cm-1": {"Z": [29, 29, 29, 29, 50, 50, 72, 72, 75, 75, 88, 88, 89, 89, 97, 97, 100, 100, 102, 102, 124, 124, 128, 128, 128, 128, 130, 130, 141, 141, 147, 147, 148, 148, 155, 155, 170, 170, 174, 174, 177, 177, 185, 185, 188, 188, 192, 192, 194, 194, 202, 202, 208, 208, 211, 211, 226, 226, 248, 248, 248, 248, 252, 252, 257, 257, 258, 258, 264, 264, 267, 267, 269, 269, 286, 286, 297, 297, 303, 303, 304, 304, 305, 305, 311, 311, 319, 319, 326, 326, 327, 327, 337, 337, 351, 351, 365, 365, 372, 372, 392, 392, 404, 404, 406, 406, 406, 406, 408, 408, 418, 418, 461, 461, 475, 475, 476, 476, 476, 476, 486, 486, 500, 500, 502, 502, 506, 506, 515, 515, 515, 515, 538, 538, 539, 539, 619, 619, 654, 654, 702, 702, 710, 710], "X": [66, 66, 74, 74, 80, 80, 81, 81, 84, 84, 88, 88, 94, 94, 94, 94, 103, 103, 105, 105, 109, 109, 115, 115, 118, 118, 121, 121, 130, 130, 139, 139, 154, 154, 159, 159, 183, 183, 185, 185, 195, 195, 197, 197, 199, 199, 210, 210, 216, 216, 218, 218, 222, 222, 231, 231, 232, 232, 235, 235, 241, 241, 254, 254, 256, 256, 264, 264, 279, 279, 282, 282, 284, 284, 289, 289, 309, 309, 312, 312, 315, 315, 315, 315, 318, 318, 324, 324, 334, 334, 335, 335, 346, 346, 349, 349, 359, 359, 360, 360, 364, 364, 368, 368, 371, 371, 392, 392, 418, 418, 425, 425, 437, 437, 450, 450, 471, 471, 493, 493, 499, 499, 503, 503, 508, 508, 512, 512, 521, 521, 521, 521, 526, 526, 527, 527, 673, 673, 683, 683, 686, 686, 690, 690], "R": [67, 67, 74, 74, 79, 79, 80, 80, 88, 88, 88, 88, 91, 91, 94, 94, 104, 104, 105, 105, 111, 111, 112, 112, 118, 118, 121, 121, 132, 132, 137, 137, 154, 154, 160, 160, 180, 180, 191, 191, 194, 194, 195, 195, 198, 198, 209, 209, 216, 216, 219, 219, 222, 222, 230, 230, 231, 231, 238, 238, 244, 244, 249, 249, 257, 257, 264, 264, 275, 275, 284, 284, 288, 288, 290, 290, 307, 307, 311, 311, 311, 311, 318, 318, 322, 322, 322, 322, 328, 328, 339, 339, 345, 345, 350, 350, 358, 358, 359, 359, 366, 366, 369, 369, 372, 372, 387, 387, 422, 422, 426, 426, 436, 436, 447, 447, 472, 472, 492, 492, 500, 500, 504, 504, 507, 507, 512, 512, 521, 521, 521, 521, 526, 526, 527, 527, 673, 673, 683, 683, 686, 686, 690, 690], "M": [73, 73, 80, 80, 83, 83, 89, 89, 90, 90, 92, 92, 95, 95, 95, 95, 96, 96, 109, 109, 109, 109, 114, 114, 114, 114, 122, 122, 132, 132, 138, 138, 139, 139, 157, 157, 170, 170, 189, 189, 194, 194, 200, 200, 201, 201, 204, 204, 210, 210, 221, 221, 231, 231, 242, 242, 243, 243, 245, 245, 252, 252, 271, 271, 277, 277, 281, 281, 288, 288, 291, 291, 292, 292, 293, 293, 295, 295, 297, 297, 298, 298, 306, 306, 317, 317, 322, 322, 322, 322, 323, 323, 325, 325, 331, 331, 349, 349, 357, 357, 368, 368, 383, 383, 400, 400, 413, 413, 417, 417, 418, 418, 445, 445, 461, 461, 471, 471, 487, 487, 498, 498, 502, 502, 523, 523, 528, 528, 529, 529, 529, 529, 533, 533, 535, 535, 633, 633, 656, 656, 670, 670, 684, 684], "A": [73, 73, 81, 81, 83, 83, 90, 90, 91, 91, 92, 92, 93, 93, 95, 95, 95, 95, 109, 109, 109, 109, 113, 113, 116, 116, 122, 122, 130, 130, 139, 139, 140, 140, 155, 155, 170, 170, 189, 189, 194, 194, 198, 198, 203, 203, 204, 204, 211, 211, 221, 221, 226, 226, 241, 241, 244, 244, 247, 247, 252, 252, 275, 275, 277, 277, 283, 283, 283, 283, 290, 290, 291, 291, 291, 291, 295, 295, 296, 296, 298, 298, 306, 306, 321, 321, 322, 322, 322, 322, 325, 325, 325, 325, 335, 335, 344, 344, 352, 352, 371, 371, 387, 387, 398, 398, 411, 411, 414, 414, 424, 424, 443, 443, 460, 460, 473, 473, 483, 483, 499, 499, 502, 502, 523, 523, 528, 528, 529, 529, 529, 529, 533, 533, 535, 535, 633, 633, 656, 656, 670, 670, 684, 684]}, "dispersion_cm-1": {"(ζ, 0, 0)": {"ζ = 0": [0, 0, 0, 54, 54, 56, 56, 84, 86, 86, 87, 88, 90, 90, 98, 98, 100, 100, 100, 101, 105, 122, 126, "…", 652, 654, 702, 703, 710, 710], "ζ = 1/4*": [49, 50, 54, 65, 70, 74, 75, 80, 86, 88, 88, 90, 90, 91, 98, "…", 660, 696, 698, 706, 706], "ζ = 1/2": [67, 67, 74, 74, 80, 80, 81, 81, 85, 85, 88, 88, 94, 94, 94, 94, 103, 103, 105, 105, 109, 109, 115, 115, 118, 118, 121, 121, 130, 130, "…", 527, 527, 673, 673, 683, 683, 686, 686, 690, 690]}, "(ζ, ζ, 0)": {"ζ = 0": [0, 0, 0, 54, 54, 56, 56, 84, 86, 86, 87, 88, 90, 90, 98, 98, 100, 100, 100, 101, 105, 122, 126, "…", 652, 654, 702, 703, 710, 710], "ζ = 1/4*": [62, 64, 68, 71, 76, 79, 81, 83, 84, 85, 92, 92, 92, 94, 97, 100, "…", 673, 679, 692, 693, 703], "ζ = 1/2": [73, 73, 80, 80, 83, 83, 89, 89, 90, 90, 92, 92, 95, 95, 95, 95, 96, 96, 109, 109, 109, 109, 114, 114, 114, 114, 122, 122, 132, 132, "…", 535, 535, 633, 633, 656, 656, 670, 670, 684, 684]}, "(0, 0, ζ)": {"ζ = 0": [0, 0, 0, 54, 54, 56, 56, 84, 84, 86, 86, 88, 90, 90, 98, 98, 100, 100, 100, 101, 105, 122, 126, 126, "…", 620, 654, 655, 702, 702, 710, 710], "ζ = 1/4*": [15, 15, 26, 43, 43, 65, 65, 74, 80, 80, 88, 88, 88, 90, 97, 97, 100, 100, 101, 102, 115, 123, "…", 620, 654, 655, 702, 702, 710, 710], "ζ = 1/2": [29, 29, 29, 29, 50, 50, 72, 72, 75, 75, 88, 88, 89, 89, 97, 97, 100, 100, 102, 102, 124, 124, 127, 127, 128, 128, 130, 130, 141, 141, "…", 539, 539, 619, 619, 655, 655, 702, 702, 710, 710]}}, "density_of_states": {"bin_width_cm-1": 40, "percent_of_modes": [0, 4, 13, 8, 6, 10, 9, 9, 9, 6, 4, 3, 8, 5, 0, 0, 3, 3]}, "mean_frequency_cm-1": 299, "mean_frequency_by_element_cm-1": {"Ba": 100, "Pr": 142, "Sc": 305, "O": 371}, "debye_temperature_of_the_mean_frequency_K": 574, "widest_gap_cm-1": 79, "branch_groups": [{"branches": 136, "range_cm-1": [0, 540], "kinetic_energy_percent": {"O": 56, "Pr": 18, "Sc": 17}}, {"branches": 8, "range_cm-1": [619, 710], "kinetic_energy_percent": {"O": 93}}], "zero_point_energy_meV_per_atom": 55.7, "vibrational_free_energy_meV_per_atom": {"50 K": 55, "100 K": 54, "200 K": 43, "298 K": 23, "600 K": -74, "1000 K": -260}, "vibrational_entropy_J_per_K_mol_atoms": {"50 K": 1.6, "100 K": 5.9, "200 K": 15.1, "298 K": 22.6, "600 K": 38.2, "1000 K": 50.5}, "isochoric_heat_capacity_J_per_K_mol_atoms": {"50 K": 3.6, "100 K": 9.4, "200 K": 17.0, "298 K": 20.5, "600 K": 23.6, "1000 K": 24.5}, "isochoric_specific_heat_at_298_K_J_per_g_K": 0.396, "mean_on_site_force_constant_N_per_m": {"Ba": 100, "Pr": 212, "Sc": 280, "O": 151}, "rms_displacement_along_one_axis_at_298_K_Å": {"Ba": 0.084, "Pr": 0.066, "Sc": 0.063, "O": 0.086}, "rms_displacement_along_one_axis_at_0_K_Å": {"Ba": 0.037, "Pr": 0.032, "Sc": 0.039, "O": 0.059}, "rms_displacement_by_axis_at_298_K_Å": {"Ba": {"c": 0.079, "perpendicular to c": 0.086}, "Pr": {"c": 0.06, "perpendicular to c": 0.069}, "Sc": {"c": 0.071, "perpendicular to c": 0.058}, "O": {"c": 0.087, "perpendicular to c": 0.085}}}, "ground_state": {"method": "r²SCAN", "program": "our DFT code", "energy_above_hull_meV_per_atom": 0, "magnetic_order_without_4f_moments": "none"}, "notes_on_the_results": {"notes": ["The optical frequencies at Γ are without the shift of the longitudinal modes, which takes none above the highest.", "The zone's boundary is listed only where a wave doubles the cell. The softest mode there has 46% of its kinetic energy on Pr, 24% on Ba, 17% on O and 14% on Sc, and moves the atoms mostly perpendicular to c."]}, "run_times": {"this_property": ["Our DFT code, r²SCAN single point (48 atoms, 32 k-points): 71 s on 4 vCPUs (AMD EPYC).", "Our DFT code, r²SCAN single point, 95 runs: from 34 s (48 atoms, 32 k-points) to 2.8 min (96 atoms, 16 k-points) on 16 vCPUs, summing to 2.1 h.", "Our DFT code, r²SCAN DFPT permittivity and Born charges with their ground state (48 atoms, 16 k-points, 16-point k-mesh for the field's response in a reduced basis): 8.1 min on 16 vCPUs (Intel Xeon).", "phonopy, phonon spectrum and thermal properties from given force constants (48 atoms): 10 s on 4 vCPUs (AMD EPYC).", "phonopy, phonon density of states from given force constants (48 atoms): 3 s on 4 vCPUs (AMD EPYC).", "phonopy, phonon dispersion from given force constants (48 atoms): 3 s on 4 vCPUs (AMD EPYC).", "Together these used 35 vCPU-hours."]}}